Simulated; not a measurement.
{"formula": "Sr2RhZn3Ga4", "space_group": "P-4m2", "property": "orbital make-up of the electronic states", "method": {"name": "r²SCAN, with Löwdin's projections of the states", "program": "our DFT code", "known_error": "In our tests on 61 crystals, our DFT code and VASP agreed within 0.05 eV on a centre and 1 point on a share nine times in ten, but another choice of orbitals often changes a share by 10 to 60% of itself, and typically moves a centre by 0.1 eV, or by 0.3 for an early metal's d and 0.7 for a metal's p."}, "notes": ["Our DFT code projects the states on free atoms' orbitals, made orthogonal by Löwdin's method, and our own script averages over energy, so counts and shares are approximate.", "A shell's centre is the mean energy of the middle 80% of its filled states, over all its element's atoms, and its marks are the means around their 10% and 90% points. Its count includes its share of the bonds, so a formally empty shell has one too.", "In our tests against measurement (in arXiv:1505.05245 and arXiv:2007.11150), r²SCAN put the d states of Zn and Cd 1.6 to 3.2 eV too high.", "Energies are from the Fermi level, and states are counted down to −12 eV, or −17 for Zn 3d, Ga 4s and Ga 4p. A shell may have gaps between its marks, so its centre is a mean and needn't be a level. Weight in a distant band can pull a mark far out, and the centre too.", "Densities of states are of both spins, and are converged to about 5%, except beside narrow peaks and in dips. Those at the Fermi level are averaged over about 0.1 eV, so beside a steep edge they take in its tail.", "The rest of the states lies in shells that aren't named, such as most elements' outer s, or in no orbital, as between the atoms. Most metals' empty p shells aren't projected on, so their neighbours' counts and shares take in part of that weight.", "The empty d shell of Sr is projected on for the shares, and not for the counts.", "The d shell of Sr is wide enough to take in part of the neighbours' states, so its weight at the Fermi level can be too high."], "structure": {"cell": {"a": 4.326, "c": 10.629}, "sites": [["Sr", "2g", 0, 0.5, 0.2466], ["Rh", "1a", 0, 0, 0], ["Zn", "1b", 0.5, 0.5, 0], ["Zn", "2g", 0, 0.5, 0.6359], ["Ga", "1c", 0.5, 0.5, 0.5], ["Ga", "1d", 0, 0, 0.5], ["Ga", "2g", 0, 0.5, 0.8801]], "relaxed_in": "r²SCAN", "starting_structure": "a calculated one from the Alexandria database"}, "values": {"filled_shells": {"Rh 4d": {"electrons_per_atom": 8.5, "centre_eV": -2.29, "lower_mark_eV": -3.7, "upper_mark_eV": -0.9}, "Zn 3d": {"electrons_per_atom": 9.9, "centre_eV": -7.58, "lower_mark_eV": -7.9, "upper_mark_eV": -7.3}, "Ga 4s": {"electrons_per_atom": 1.5, "centre_eV": -6.37, "lower_mark_eV": -8.9, "upper_mark_eV": -2.2}, "Ga 4p": {"electrons_per_atom": 2.8, "centre_eV": -2.6, "lower_mark_eV": -6.6, "upper_mark_eV": -0.5}}, "states_at_the_fermi_level_per_eV_per_atom": 0.44, "mean_states_per_eV_per_atom_in_ranges_from_the_fermi_level": {"−1.5 to 0 eV": 0.48, "−0.3 to 0 eV": 0.38, "0 to 0.3 eV": 0.47, "0 to 1.5 eV": 0.37}, "shares_at_the_fermi_level_percent": {"Ga 4p": 43, "Sr 4d": 22, "Rh 4d": 18, "Ga 4s": 6, "Zn 3d": 1, "the rest": 11}, "states_at_the_fermi_level_per_eV_per_atom_of_its_element": {"Sr 4d": 0.48, "Rh 4d": 0.78, "Zn 3d": 0.014, "Ga 4s": 0.062, "Ga 4p": 0.46}}, "ground_state": {"method": "r²SCAN", "program": "our DFT code", "energy_above_hull_meV_per_atom": 65, "magnetic_order": "none"}, "notes_on_the_results": {"notes": ["Within 1.5 eV of the Fermi level the density of states, per eV and atom and averaged over about 0.1 eV, is highest (0.61) at −1.25 eV. Within 1.5 eV of the Fermi level it is lowest (0.28) at +1.10 eV."]}, "run_times": {"this_property": ["Our DFT code, r²SCAN single point with density of states, 2 runs (10 atoms, 256 k-points, 1,575-point k-mesh for the density of states): 18 to 70 s each on 16 vCPUs.", "Of these, the runs added for the analysis of the shells (methods run: r²SCAN) used 19 vCPU-minutes.", "Of these, the runs added for the analysis of the Fermi level (methods run: r²SCAN) used 4.8 vCPU-minutes.", "A calculation may also rest on runs that weren't added for it."]}}